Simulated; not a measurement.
{"formula": "GaTiVO6", "space_group": "P4_2nm", "property": "relaxed structure and formation energy", "method": {"name": "r²SCAN", "program": "dft", "known_error": "On oxides and halides in our tests, it missed measured formation enthalpies by 0.07 eV per atom and volumes by 1% on average. Its competing phases and elements may have used any of our builds. Put on one zero, their energies agreed within 0.13 meV per atom in nine of ten, but about one magnetic run in fifty ended in another state."}, "notes": ["A learned potential took the relaxation's first steps, and DFT finished it. No distortion of lower symmetry was looked for, except any that an order of spins or orbitals brings, so the crystal may be unstable against one.", "The hull is built from a list of measured and predicted phases of these elements, in the same method. Most of those were relaxed by a learned potential and then loosely by DFT, which in a few left the potential's cell as it was.", "In our tests the cohesive energies of 22 transition metals missed by 0.4 eV per atom on average, and a compound carries its elements' errors in proportion.", "A label such as O1 counts that element's sites, in the structure's order.", "Our list of phases has no other structure of this formula, so none was compared.", "The gap in r²SCAN is typically 20 to 30% too narrow, by our tests."], "structure": {"cell": {"a": 4.55, "c": 8.7}, "sites": [["Ga", "2a", 0, 0, 0], ["Ti", "2a", 0, 0, 0.3289], ["V", "2a", 0, 0, 0.6629], ["O", "4c", 0.1918, 0.1918, 0.5131], ["O", "4c", 0.1948, 0.1948, 0.8301], ["O", "4c", 0.2033, 0.2033, 0.1718]], "relaxed_in": "r²SCAN", "before_relaxation": {"source": "a calculated one from the Alexandria database", "space_group": "P4_2nm", "cell": {"a": 4.615, "c": 8.807}, "sites": [["Ga", "2a", 0, 0, 0], ["Ti", "2a", 0, 0, 0.3294], ["V", "2a", 0, 0, 0.6644], ["O", "4c", 0.1912, 0.1912, 0.5092], ["O", "4c", 0.1944, 0.1944, 0.828], ["O", "4c", 0.2024, 0.2024, 0.1713]]}}, "values": {"formation_energy_eV_per_atom": -2.585, "energy_above_hull_meV_per_atom": 78, "cohesive_energy_eV_per_atom": 5.83, "band_gap_eV": 1.31, "gap_is_direct": true, "least_direct_gap_eV": 1.31, "density_g_per_cm3": 4.88, "volume_Å3_per_atom": 10.01, "magnetic_order": "none", "dimensions_of_bonding": 3, "is_polar": true, "nearest_neighbours_Å": {"V–O": 1.8, "Ti–O": 1.89, "Ga–O": 1.94}, "neighbours": {"Ga": "6 O (2 at 1.94 and 4 at 1.99 Å) [GaO₆ octahedron, angles 81 to 98°]", "Ti": "6 O (2 at 1.89, 2 at 1.96 and 2 at 2.02 Å) [TiO₆ octahedron, angles 75 to 99°]", "V": "6 O (2 at 1.80, 2 at 1.91 and 2 at 1.92 Å) [VO₆ octahedron, angles 82 to 96°]", "O1": "1 V at 1.80 Å, 1 Ga at 1.99 Å and 1 Ti at 2.02 Å", "O2": "1 V at 1.92 Å, 1 Ga at 1.94 Å and 1 Ti at 1.96 Å", "O3": "1 Ti at 1.89 Å, 1 V at 1.91 Å and 1 Ga at 1.99 Å"}, "shortest_distances_of_other_pairs_Å": {"Ga–Ti": 2.86, "Ti–V": 2.91, "Ga–V": 2.93}, "lowest_mixture_of_other_formulas": [{"formula": "GaVO4", "space_group": "Cmcm", "share_of_atoms": 0.667, "formation_energy_eV_per_atom": -2.331, "structure_is_by_analogy": true}, {"formula": "TiO2", "space_group": "I4_1/amd", "share_of_atoms": 0.333, "formation_energy_eV_per_atom": -3.326, "structure_is_from": "the Materials Project"}], "energy_above_that_mixture_meV_per_atom": 78}, "notes_on_the_results": {"notes": ["Through its 6 O, Ga shares edges with 1 Ti and 1 V, and corners with 4 Ti and 4 V. Through its 6 O, Ti shares edges with 1 Ga and 1 V, and corners with 4 Ga and 4 V. Through its 6 O, V shares edges with 1 Ga and 1 Ti, and corners with 4 Ga and 4 Ti.", "The formation energy is relative to α-Ga, ω-Ti (lower in r²SCAN than its usual form), bcc V and O₂ molecules.", "The TiO₂ in the mixture lies 14 meV per atom below its usual form, which is in space group P4_2/mnm (COD 9001681).", "No moments survive from a start with parallel spins.", "The band gap is direct, at Γ."]}, "run_times": {"relaxation_and_ground_state": ["The learned potential PET-OMat, first guess at the structure, which DFT may not use (18 atoms): 8 s on 4 vCPUs (AMD EPYC).", "r²SCAN single point, 2 runs (18 atoms): 17 s (75 k-points, spin-polarised) and 19 s (192 k-points) on 4 vCPUs (AMD EPYC).", "r²SCAN relaxation (18 atoms, 75 k-points, 7 steps): 18 s on 4 vCPUs (AMD EPYC).", "r²SCAN single point with band energies, 2 runs (18 atoms, 75 k-points): 11 s (bands at 3 k-points) and 22 s (bands at 58 k-points) on 4 vCPUs (AMD EPYC).", "Together these used 6.3 vCPU-minutes."]}}